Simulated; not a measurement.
{"formula": "La7AgMn8O24", "space_group": "Pm-3m", "property": "electric field gradients and quadrupole couplings", "method": {"name": "r²SCAN+U (U = 1.7 eV on Mn)", "program": "dft", "known_error": "In our tests on 74 crystals, none a known magnet or with a U, 83 quadrupole couplings lay typically 10% from the measured ones, but small ones can be far off, and in four salts with nearly degenerate d orbitals Fe's Mössbauer splittings were mostly 1.6 to 3 times too large."}, "notes": ["The gradients are for atoms at rest. Vzz is the tensor's principal value of largest size. A coupling is the size of eQVzz/h, for the isotope's tabulated quadrupole moment Q (Stone, IAEA, INDC(NDS)-0833, 2021). A site's number counts its element's sites in the structure's order.", "The gradients are those of the magnetic state, whose order, uneven filling of the orbitals or slight distortion can give a site a gradient or an asymmetry that the structure's symmetry forbids. Where it makes a site's atoms differ, the largest is given. An NQR line leaves out the hyperfine field of that order, which would split it.", "The remaining notes are on the crystal's structure and ground state.", "The search of magnetic orders also led to another form, with space group P4/mmm and 11.72 Å³ per atom, which is 3 meV per atom lower.", "r²SCAN+U can choose the wrong magnetic order, or give one to a crystal that really has none."], "caution": "The crystal's structure or ground state is in some doubt; see the notes after the results.", "values": {"sites": {"Ag": {"Vzz_1e21_V_per_m2": 0.0}, "La1": {"Vzz_1e21_V_per_m2": 0.0}, "La2": {"Vzz_1e21_V_per_m2": 5.51, "asymmetry": 0.0, "isotope": "139La", "quadrupole_coupling_size_MHz": 27.4, "highest_NQR_line_MHz": 5.88}, "La3": {"Vzz_1e21_V_per_m2": 0.5, "asymmetry": 0.0, "isotope": "139La", "quadrupole_coupling_size_MHz": 2.47, "highest_NQR_line_MHz": 0.53}, "Mn": {"Vzz_1e21_V_per_m2": 0.44, "asymmetry": 0.0, "Vzz_axis": "along ⟨111⟩", "isotope": "55Mn", "quadrupole_coupling_size_MHz": 3.53, "highest_NQR_line_MHz": 1.06}, "O1": {"Vzz_1e21_V_per_m2": 6.8, "asymmetry": 0.19, "isotope": "17O", "quadrupole_coupling_size_MHz": 4.21, "highest_NQR_line_MHz": 1.25}, "O2": {"Vzz_1e21_V_per_m2": 6.75, "asymmetry": 0.09, "isotope": "17O", "quadrupole_coupling_size_MHz": 4.18, "highest_NQR_line_MHz": 1.25}}}, "structure": {"cell": {"a": 7.76}, "sites": [["Ag", "1a", 0, 0, 0], ["La", "1b", 0.5, 0.5, 0.5], ["La", "3c", 0, 0.5, 0.5], ["La", "3d", 0.5, 0, 0], ["Mn", "8g", 0.2487, 0.2487, 0.2487], ["O", "12i", 0, 0.2598, 0.2598], ["O", "12j", 0.5, 0.2519, 0.2519]], "relaxed_in": "r²SCAN+U (U = 1.7 eV on Mn)", "starting_structure": "a calculated one from the Open Quantum Materials Database"}, "ground_state": {"method": "r²SCAN+U", "program": "dft", "energy_above_hull_meV_per_atom": 27, "magnetic_order": "ferromagnetic"}, "notes_on_the_results": {"notes": ["Among the atoms of Mn, Vzz lies along 4 different directions.", "By Löwdin's projections, Mn's d orbitals hold 5.05 electrons, and dxy + dx²−y² − (dxz + dyz)/2 − dz² is −0.01, with z along the axis of Vzz. These counts move charge from anions to cations, so they compare only between sites with like neighbours, and to about 0.03 electron. A positive imbalance makes Vzz more positive, but uneven p orbitals, which aren't counted, often outweigh it.", "At La2, La3, O1 and O2, a coarser mesh of k-points may change the gradient by up to a quarter, or by 0.04 × 10²¹ V/m² where it is small.", "The remaining notes are on the crystal's structure and ground state.", "The Mn ions lie on a symmetry axis and, by a rough count from the net moment, may have their d level partly filled, and no run started from a Jahn–Teller distortion that alternates from ion to ion. So r²SCAN+U could have missed a gap that needs such a distortion, or an order of the orbitals or charges.", "The electrons with a U may settle in several states, and this is the lowest that a search found in this cell.", "The crystal comes out as a metal with its U, which suits insulators: a U favours moments, and an order of charges or orbitals that would open a gap can be missed."]}, "run_times": {"this_property": ["r²SCAN+U single point with electric field gradients, 2 runs (40 atoms, spin-polarised): 40 s (108 k-points) and 89 s (256 k-points) on 16 vCPUs (Intel Xeon).", "r²SCAN+U single point (40 atoms, 256 k-points, spin-polarised): 1.7 min on 16 vCPUs (Intel Xeon).", "Together these used 61 vCPU-minutes."]}}